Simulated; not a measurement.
{"formula": "Y3InO6", "space_group": "R-3", "property": "point defect", "of": {"defect": "Mg on Y's site"}, "method": {"name": "HSE06 supercell at one k-point, with the atoms held where r²SCAN left them after a search in PBEsol, and corrected for its size", "program": "VASP 6.6.1, with our DFT code for the band gap and the permittivities, and pydefect 0.10.1 for the correction", "known_error": "Only two deep acceptors' levels were checked, which were 0.06 and 0.13 eV deeper than measured; it binds localised holes less deeply than our study in r²SCAN, by up to 2 eV in the widest gaps."}, "notes": ["Charges from +3 to −1 were calculated, in a supercell of 60 atoms whose images lie 9.5 Å apart. There, at one mean-value k-point, away from Γ, VASP relaxed 16 defect structures with PBEsol, and then, with r²SCAN, the best at each charge that the defect held. A relaxation stops, often at its first step in the second functional, once it is predicted to gain under 4 meV more in the first or 8 meV in the second, and that gain is counted. One that runs out of steps may have up to 50 meV left. The size correction (after Kumagai and Oba) uses a static permittivity of 10.5 to 12.1 by axis.", "This Mg has no valence electron left to give once the defect's charge is −1, so at +1 the further holes are on the host's atoms. Only the nearest neighbours are listed, so longer bonds may be left out.", "The remaining notes are on the crystal's structure and ground state.", "The gap in r²SCAN is typically 20 to 30% too narrow, by our tests."], "caution": "Some of these results are doubtful; see the notes after them.", "structure": {"cell": {"a": 9.52, "c": 11.063}, "sites": [["Y", "18f", 0.0407, 0.2665, 0.2065], ["In", "3a", 0, 0, 0], ["In", "3b", 0, 0, 0.5], ["O", "18f", 0.0267, 0.2136, 0.4028], ["O", "18f", 0.028, 0.1872, 0.8752]], "relaxed_in": "r²SCAN", "starting_structure": "a calculated one from the Alexandria database"}, "values": {"host_band_gap_eV": 5.2, "stable_charges": [1, -1], "further_charges_may_be_stable": true, "transition_levels": [{"charges": "+1/-1", "above_valence_band_eV": 1.14, "below_conduction_band_eV": 4.06}]}, "ground_state": {"method": "r²SCAN", "program": "our DFT code", "energy_above_hull_meV_per_atom": 9, "magnetic_order": "none"}, "notes_on_the_results": {"notes": ["VASP then ran HSE06 on five of the defect's structures and on the perfect cell, with the atoms held. Those are the states that were stable in r²SCAN or might become so, and the hybrid hasn't tested any other charge. The valence-band top is the perfect cell's highest level, moved by r²SCAN's step from its k-point to the true top, and the gap of 5.2 eV is HSE06's by our DFT code.", "A charge of +2 isn't counted, since in r²SCAN the last carrier at +2 lies on the host, and is repelled by the defect.", "As the Fermi level rises through the gap, the defect's charge seems to go from +2 to +1, then −1. (+2/+1) isn't settled, and came out 0.50 eV above the valence-band top and 4.70 eV below the conduction-band bottom. (+1/−1) lies 1.14 eV above the valence-band top and 4.06 eV below the conduction-band bottom. It takes more than one electron at once (negative U), and there the charge 0 lies 0.29 eV higher.", "Counting from the valence-band top, the study from r²SCAN's energies, in the same gap, has (+2/+1) at 0.69 eV; (+1/0) unsettled at 0.77 eV; (0/−1) at 1.19 eV. That study's energy at a charge of 0 isn't plain r²SCAN's, whose self-interaction tends to spread a carrier. The trapped hole's energy is taken from its orbital, as calculated in the same structure without that carrier. Not all of that study's levels are settled.", "At a charge of −1, it has 6 O at 2.13 to 2.39 Å, where Y had 6 O at 2.22 to 2.34 Å. At a charge of +1, it has 5 O at 1.99 to 2.20 Å, where Y had 6 O at 2.22 to 2.34 Å (of which 1 O is now 2.73 Å away), and lies 0.5 Å off the site, and one O atom has moved 1.4 Å off its site, and two O have formed a bond of 1.53 Å. At a charge of +2, with one unpaired electron and 70% of the atoms' spin on two O, it has 5 O at 2.03 to 2.16 Å, where Y had 6 O at 2.22 to 2.34 Å (of which 1 O is now 2.87 Å away), and lies 0.6 Å off the site, and one O atom has moved 1.6 Å off its site, and two O have formed a bond of 1.42 Å.", "At a charge of +2, HSE06 leaves a force of 1.8 eV/Å, net of any in the perfect cell, on an atom, so that state might gain up to some tenths of an eV by relaxing. With self-interaction taken out, the study in r²SCAN traps a hole 1.19 eV from the valence-band top, at a charge of 0. Methods can differ by half an eV or more on such a carrier, even on one structure.", "HSE06 often makes so wide a gap too narrow, by a few tenths of an eV or, in the widest, by over 2 eV, so levels may lie further from one edge or both than is given, and one just inside the true gap may be missed.", "The remaining notes are on the crystal's structure and ground state.", "Learned potentials relaxed some other structures of this formula and put them higher, and DFT didn't calculate them, so one may still be lower."]}, "run_times": {"this_property": ["Our DFT code, r²SCAN single point (20 atoms, 32 k-points): 5 s on 4 vCPUs (AMD EPYC 9R45).", "Our DFT code, HSE06 single point with band energies (20 atoms, 3×3×3 k-mesh, bands at 2 k-points): 82 s on 16 vCPUs (AMD EPYC).", "Our DFT code, r²SCAN single point with band energies (20 atoms, 81 k-points, bands at 4 k-points): 15 s on 4 vCPUs (Intel Xeon Platinum 8259CL).", "Our DFT code, r²SCAN DFPT Γ-point phonons, permittivity and Born charges with their ground state (20 atoms, 32 k-points, further k-points of its own for the field's response): 24 s on 16 vCPUs (AMD EPYC).", "pydefect, finite-size charge corrections, 29 runs: 2 to 3 s each on 4 vCPUs, summing to 60 s.", "Its runs, timed or not, include those on the perfect crystal, and the semilocal search for the defect's structures."]}}